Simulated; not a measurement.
{"formula": "HfMnB4", "space_group": "P6/mmm", "property": "magnetic ground state among collinear orders", "method": {"name": "r²SCAN", "program": "dft", "known_error": "On metals of V to Ni other than oxides and halides in our tests, it told rightly whether a magnet has a net moment or is an antiferromagnet in 82 of 96, made strong magnets' net moments 14% too large on average, and gave moments to 13 of 22 that have no magnetic order. Its competing phases and elements may have used any of our builds. Put on one zero, their energies agreed within 0.13 meV per atom in nine of ten, but about one magnetic run in fifty ended in another state."}, "notes": ["The moments are spins alone, and a site's is that within a sphere whose radius is about 0.4 of its atom's shortest bond.", "The values with spin–orbit coupling rest on a further run, with no atom moved and the spins started along c. All the others leave it out.", "Plain r²SCAN's moments in the antiferromagnetic metals that we tested were about right where the measured ones are large, but 1 to 2 μB too high where those are about 2 μB or less. Plain r²SCAN also gives moments, small or large, to many metals that have no magnetic order."], "caution": "Some of these results are doubtful; see the notes after them.", "structure": {"cell": {"a": 3.082, "c": 6.459}, "sites": [["Hf", "1a", 0, 0, 0], ["Mn", "1b", 0, 0, 0.5], ["B", "4h", "1/3", "2/3", 0.268]], "relaxed_in": "r²SCAN", "starting_structure": "a calculated one from the Open Quantum Materials Database"}, "values": {"magnetic_order": "antiferromagnetic", "kind_of_order_is_decided_in_this_method": true, "net_moment_μB_per_formula_unit": 0.0, "site_moments_μB": {"Mn": [2.88, -2.88]}, "with_spin_orbit": {"sizes_of_spin_moments_μB": {"Mn": 2.87}}, "without_it_on_the_same_k_points": {"sizes_of_spin_moments_μB": {"Mn": 2.87}}, "list_of_orders": [{"order": "parallel spins", "energy_meV_per_magnetic_atom": 0}, {"order": "the ground state's order (spins opposed in none of the Mn–Mn pairs at 3.09 Å and all at 6.47 Å)", "energy_meV_per_magnetic_atom": 0.3}, {"order": "spins opposed in 1/3 of the Mn–Mn pairs at 3.09 Å and all at 6.47 Å", "energy_meV_per_magnetic_atom": 212}, {"order": "spins opposed in 1/3 of the Mn–Mn pairs at 3.09 Å and none at 6.47 Å", "energy_meV_per_magnetic_atom": 227}]}, "ground_state": {"method": "r²SCAN", "program": "dft", "energy_above_hull_meV_per_atom": 30}, "notes_on_the_results": {"notes": ["By their coarse meshes of k-points, the list's energies can be several meV off.", "Spins are parallel out to 6.16 Å, and opposed in all of the Mn–Mn pairs at 6.46 Å and in all at 7.16 Å. The spins form alternating (001) layers, 6.5 Å apart.", "This is the lowest state found from eight collinear starts. The list's distances and energies, per Mn, are from rougher runs with fewer k-points, on the structure relaxed from parallel spins. With the two compared states relaxed and with the full k-points, this state lies 7.2 meV per Mn below parallel spins. The list leaves out further states, from +387 up."]}}